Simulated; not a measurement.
{"formula": "Rb2LiNbS4", "space_group": "P-1", "property": "effective masses", "method": {"name": "r²SCAN+rVV10 without spin–orbit coupling or phonons, as the bare bands' conductivity masses, averaged over each edge's carriers at 300 K", "program": "The DFT code and BoltzTraP2 26.3.1", "known_error": "In our tests against HSE06 with spin–orbit coupling, r²SCAN's mean masses were 8% off for the electrons of 12 semiconductors and 13% off for the holes of nine, which were mostly too light."}, "notes": ["A carrier's mass is the harmonic mean over directions.", "The distance to the next band is the least at one k-point, among the states within 0.1 eV of the edge.", "Coordinates of k are in the reciprocal axes of the conventional cell.", "The remaining notes are on the crystal's structure and ground state.", "The gap in r²SCAN+rVV10 is typically 20 to 30% too narrow, by our tests."], "values": {"electron_mass_mₑ": 2.7, "electron_masses_by_direction_mₑ": {"at 2° from [1−11]": 1.9, "at 12° from [111]": 2.9, "at 25° from [10−1]": 3.9}, "electron_density_of_states_mass_mₑ": 2.6, "effective_density_of_conduction_states_at_300_K_per_cm3": 1e+20, "conduction_bottom_at": "zone-boundary point k = (0.5, 0.5, 0.5)", "distance_to_the_next_conduction_band_eV": 0.02, "hole_mass_mₑ": 2.2, "hole_masses_by_direction_mₑ": {"at 10° from the normal to the bc plane": 1.2, "at 7° from b": 2.4, "at 6° from the normal to the ab plane": 8.7}, "hole_density_of_states_mass_mₑ": 2.5, "effective_density_of_valence_states_at_300_K_per_cm3": 9.8e+19, "valence_top_at": "Γ", "distance_to_the_next_valence_band_eV": 0.02}, "structure": {"cell": {"a": 7.022, "b": 11.386, "c": 11.812, "alpha": 71.78, "beta": 87.56, "gamma": 83.17}, "sites": [["Rb", "2i", 0.1748, 0.0967, 0.2535], ["Rb", "2i", 0.2357, 0.6284, 0.7212], ["Rb", "2i", 0.2516, 0.651, 0.3473], ["Rb", "2i", 0.2515, 0.1559, 0.8563], ["Li", "2i", 0.2784, 0.4779, 0.0702], ["Li", "2i", 0.3285, 0.9896, 0.5863], ["Nb", "2i", 0.2761, 0.2745, 0.4864], ["Nb", "2i", 0.2856, 0.7702, 0.9871], ["S", "2i", 0.0308, 0.6628, 0.992], ["S", "2i", 0.0453, 0.1438, 0.5354], ["S", "2i", 0.2313, 0.8984, 0.1008], ["S", "2i", 0.2471, 0.4045, 0.5986], ["S", "2i", 0.2592, 0.379, 0.288], ["S", "2i", 0.3402, 0.8828, 0.7948], ["S", "2i", 0.4409, 0.8527, 0.4672], ["S", "2i", 0.4644, 0.3765, 0.9335]], "relaxed_in": "r²SCAN+rVV10", "starting_structure": "a measured one from the Crystallography Open Database"}, "ground_state": {"method": "r²SCAN+rVV10", "program": "dft", "energy_above_hull_meV_per_atom": 0, "magnetic_order": "none"}, "run_times": {"this_property": ["r²SCAN+rVV10 single point with band energies, 5 runs (32 atoms, 12 k-points): from 23 s (bands at 37 k-points) to 1.9 min (bands at 320 k-points) on 16 vCPUs (AMD EPYC), summing to 6.8 min.", "BoltzTraP2, band interpolation and Boltzmann transport (32 atoms, 18 bands, 483 irreducible k-points): 9 s on 4 vCPUs (AMD EPYC).", "Together these used 1.8 vCPU-hours."]}}